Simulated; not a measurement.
{"formula": "Ni2Zn", "space_group": "C2/m", "property": "electric field gradients and quadrupole couplings", "method": {"name": "r²SCAN", "program": "our DFT code", "known_error": "In our tests on 74 crystals, none a known magnet or with a U, 83 quadrupole couplings lay typically 10% from the measured ones, but small ones can be far off, and in four salts with nearly degenerate d orbitals Fe's Mössbauer splittings were mostly 1.6 to 3 times too large."}, "notes": ["The gradients are for atoms at rest. Vzz is the tensor's principal value of largest size. A coupling is the size of eQVzz/h, for the isotope's tabulated quadrupole moment Q (Stone, IAEA, INDC(NDS)-0833, 2021). A site's number counts its element's sites in the structure's order.", "The gradients are those of the magnetic state, whose order, uneven filling of the orbitals or slight distortion can give a site a gradient or an asymmetry that the structure's symmetry forbids. Where it makes a site's atoms differ, the largest is given. An NQR line leaves out the hyperfine field of that order, which would split it.", "The remaining notes are on the crystal's structure and ground state.", "r²SCAN can give a metal moments that are too large, or that the real one lacks, and can choose the wrong order."], "caution": "Some of these results are doubtful; see the notes after them.", "values": {"sites": {"Ni1": {"Vzz_1e21_V_per_m2": -1.65, "asymmetry": 0.32, "isotope": "61Ni", "quadrupole_coupling_size_MHz": 6.46, "highest_NQR_line_MHz": 3.29}, "Ni2": {"Vzz_1e21_V_per_m2": 1.19, "asymmetry": 0.53, "isotope": "61Ni", "quadrupole_coupling_size_MHz": 4.68, "highest_NQR_line_MHz": 2.45}, "Ni3": {"Vzz_1e21_V_per_m2": 1.49, "asymmetry": 0.17, "isotope": "61Ni", "quadrupole_coupling_size_MHz": 5.83, "highest_NQR_line_MHz": 2.93}, "Zn": {"Vzz_1e21_V_per_m2": -1.16, "asymmetry": 0.45, "Vzz_axis": "at 45° to its shortest bond (to Ni)", "isotope": "67Zn", "quadrupole_coupling_size_MHz": 3.43, "highest_NQR_line_MHz": 0.991}}}, "structure": {"cell": {"a": 7.654, "b": 3.633, "c": 4.986, "beta": 104.32}, "sites": [["Ni", "2a", 0, 0, 0], ["Ni", "2c", 0, 0, 0.5], ["Ni", "4i", 0.3305, 0, 0.1623], ["Zn", "4i", 0.3384, 0, 0.6734]], "relaxed_in": "r²SCAN", "starting_structure": "a calculated one from the Alexandria database"}, "ground_state": {"method": "r²SCAN", "program": "our DFT code", "energy_above_hull_meV_per_atom": 24, "magnetic_order": "ferromagnetic"}, "notes_on_the_results": {"notes": ["The gradient at Ni1, Ni2 and Ni3 is less sure than the known error says. In our repeats of gradients over 0.3 × 10²¹ V/m² that passed our other checks, our DFT code's and VASP's sizes differed by over a quarter at 17 of 48 sites of Ni and 12 of 44 of Ir, against 4% of all others.", "At Ni1, Ni2 and Ni3, a coarser mesh of k-points may change the gradient by up to a quarter, or by 0.04 × 10²¹ V/m² where it is small."]}, "run_times": {"this_property": ["Our DFT code, r²SCAN single point with electric field gradients, 2 runs (6 atoms, spin-polarised): 80 s (3,240 k-points) and 2.4 min (6,534 k-points) on 16 vCPUs (AMD EPYC)."]}}